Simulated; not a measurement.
{"title": "SiH₂Cl₂(g) + H* → SiH₂Cl* + HCl(g), at a surface Sn atom next to Ge on H-covered Ge(001)-2×1", "sort": "exchange with a surface group", "process": "epitaxy on Ge from the vapour, or its doping, pretreatment or contamination", "equation": "SiH₂Cl₂(g) + H* → SiH₂Cl* + HCl(g)", "surface": "H-covered Ge(001)-2×1: rows of dimers, eight to a cell. Each dangling bond bears H. The site is the two atoms of one dimer (Sn and Ge), which each bear H. The step takes place at the first of those two atoms. In the equation, * marks a group on the surface.", "molecules": ["dichlorosilane"], "series": [{"series": "exchange with a surface group, as the site's atoms change (reaction: SiH₂Cl₂(g) + H* → SiH₂Cl* + HCl(g); crystal: Ge; face: (001)-2×1; cover of the other sites: H)", "what_changes": "the site's atoms", "here": "at a surface Sn atom next to Ge"}, {"series": "exchange with a surface group, as the reaction changes (crystal: Ge; face: (001)-2×1; cover of the other sites: H; at a surface Sn atom next to Ge)", "what_changes": "the reaction", "here": "SiH₂Cl₂(g) + H* → SiH₂Cl* + HCl(g)"}], "method": {"slab": "The slab has 7 atomic layers, and was built at the bulk's r²SCAN+rVV10 lattice constants. Its lowest two layers are held, as is the underside's ending of H. The top's reconstruction and cover were chosen, and weren't tested against others. For this record DFT relaxed all but the 64 held atoms of the slab's 160 (SnGe₁₁₁H₄₈), in a periodic cell of 16.00 by 16.00 Å at 90° (2.56 nm²) that is 27.5 Å high.", "dft": "Plane-wave PAW DFT in our DFT code, with a cutoff of 510 eV (around which the plane waves fade out), the single k-point (0.25, 0.25), Gaussian smearing of 0.02 eV and a dipole correction. Each gas is one molecule in a box, at the same cutoff. Structures were converged on r²SCAN+rVV10's own forces, to 0.03 eV/Å unless a doubt says otherwise, by our optimiser, in which a learned potential only chooses the next point. Each energy is then a single point with a search for lower electronic states, magnetic ones included. The values in HSE06-D3(BJ), rev-vdW-DF2, RPBE and ωB97M-V are such single points on r²SCAN+rVV10's structures, and not those methods' own minima or saddles. RPBE has no dispersion term, so can put a state that dispersion binds, as it does a large adsorbed molecule, far too high.", "search": "Paths were searched with the potential PET-MAD (PET-MAD-S 1.6, learned from r²SCAN without spin), with D3(BJ) added. From 2 choices of reacting atoms it relaxed 112 poses with the bonds half made, tried to climb from 16 of them to saddles, and drove the bonds from 10 other starts, and found 11 paths, repeats included. The choices were of these sorts: the two bonds swap partners; the molecule's Si atom gives one of its own H atoms to the leaving group, and takes the surface's. 3 of the lowest paths were then tried in DFT. The record gives one that runs downhill from the gas if there is one, and otherwise the lowest, preferring those without side reactions. Each saddle has a negative curvature in DFT, and was followed down on both sides. A lower path, or another reaction altogether, may exist. Any barrier between the gas and the path's start wasn't searched for in DFT.", "clusters": "A value “on a cluster” is the slab's in ωB97M-V, plus the named method's less ωB97M-V's on H12Cl2Ge3SiSn, which is cut from each structure around the reacting atoms, with H on its 8 cut bonds. A gas is its own cluster. Those runs are our DFT code's, all-electron and scalar-relativistic, with the functionals in x2c-TZVPPall with added diffuse functions, and with no counterpoise correction. CCSD(T) is on restricted Hartree–Fock orbitals, with a frozen core and frozen natural orbitals, in x2c-TZVPPall, and MP2 adds the step to x2c-QZVPPall with diffuse functions, without extrapolating. Whatever the cluster leaves out, such as most of a molecule's binding by dispersion, stays the hybrid's. As a test of the cut, the change from r²SCAN+rVV10 to ωB97M-V in the barrier differs by 0.02 eV between cluster and slab, or 1% of that value.", "zero_point_terms": "They are harmonic, from the vibrations of 11 atoms at and around the reacting bonds, with all the others held. Each is for r²SCAN+rVV10's own states, and needn't suit a method whose value is between others.", "warnings": "The optimiser's points go through the program's interface for dynamics, which can warn of a trajectory's energy whenever the search jumps to an unrelated structure. A real change of electronic state at a given structure shows against its single point, and is then listed as a doubt."}, "known_errors": ["This sort of step hasn't been checked against measurements. Where 17 of our saddles' energies from the gas were set against experiments, mostly for small molecules on silicon and metals, r²SCAN+rVV10 was off by 0.38 eV on average (70% of their mean size), and too low in 16. On the same structures the error was 0.30 eV (55%) in rev-vdW-DF2, 0.28 eV (51%) in RPBE.", "In 94 random steps of this kind, a second search with two to four times the tries found a path more than 0.1 eV lower, or one with no barrier, in 6, where barriers averaged 1.0 eV. Six slower ones hadn't ended, and neither search can find a mechanism that wasn't among its routes.", "On our structures, mostly of non-metals, VASP's single points repeated 133 of r²SCAN+rVV10's barriers to 0.008 eV on average (1% of their mean size), and 159 reaction energies to 0.012 eV (1%). A finer k-mesh moved such values by under 0.01 eV on average (under 1%), and by 0.17 eV at most.", "Energies are electronic ones, extrapolated to no smearing, with no zero-point, thermal or entropy terms and no spin–orbit coupling. They hold for this slab and coverage, and the slab's size wasn't varied for this case."], "reacting_bonds": {"site_and_mechanism": "the molecule's Si atom gives one of its own H atoms to the leaving group, and takes the surface's", "bonds_to_form": ["Si161–Sn11", "Si161–H159", "H164–Cl162"], "bonds_to_break": ["Si161–Cl162", "Si161–H164", "Sn11–H159"]}, "outcome": "Two saddles were found on the path.", "values": [{"quantity": "barrier", "definition": "The energy of saddle 2 less that of the path's start. It's the path's largest rise from a minimum to a later saddle.", "eV": {"r²SCAN+rVV10": 1.54, "CCSD(T) on a cluster": 1.86, "HSE06-D3(BJ)": 1.57, "rev-vdW-DF2": 1.39, "RPBE": 1.61, "ωB97M-V": 1.86}, "agreement": "The slab's 4 methods with dispersion span 0.47 eV, or 31% of r²SCAN+rVV10's value.", "zero_point_term_to_add_eV": {"r²SCAN+rVV10": -0.06}}, {"quantity": "saddle's energy from the gas", "definition": "The energy of saddle 2 less that of the reactants apart. It's negative where the saddle lies below the gas's level.", "eV": {"r²SCAN+rVV10": 1.27, "CCSD(T) on a cluster": 1.52, "HSE06-D3(BJ)": 1.16, "rev-vdW-DF2": 1.15, "RPBE": 1.86, "ωB97M-V": 1.52}, "agreement": "The slab's 4 methods with dispersion agree on the sign, and span 0.37 eV, or 29% of r²SCAN+rVV10's value. RPBE, without dispersion, has the same sign as r²SCAN+rVV10.", "zero_point_term_to_add_eV": {"r²SCAN+rVV10": -0.04}}, {"quantity": "reverse barrier", "definition": "The energy of saddle 1 less that of intermediate 1. It's the largest such rise on the way back from the path's end.", "eV": {"r²SCAN+rVV10": 1.39, "CCSD(T) on a cluster": 1.68, "HSE06-D3(BJ)": 1.39, "rev-vdW-DF2": 1.32, "RPBE": 1.44, "ωB97M-V": 1.66}, "agreement": "The slab's 4 methods with dispersion span 0.34 eV, or 24% of r²SCAN+rVV10's value.", "zero_point_term_to_add_eV": {"r²SCAN+rVV10": -0.01}}, {"quantity": "largest rise", "definition": "Each method's own largest rise from one state to a later one, between the reactants and the products, among the states that it calculated. In r²SCAN+rVV10 it's from the path's start to saddle 2.", "eV": {"r²SCAN+rVV10": 1.54, "CCSD(T) on a cluster": 1.86, "HSE06-D3(BJ)": 1.57, "rev-vdW-DF2": 1.39, "RPBE": 1.86, "ωB97M-V": 1.86}, "agreement": "The slab's 4 methods with dispersion span 0.47 eV, or 31% of r²SCAN+rVV10's value.", "zero_point_term_to_add_eV": {"r²SCAN+rVV10": -0.06}}, {"quantity": "adsorption energy", "definition": "The energy of the path's start less that of the reactants apart. It's negative where the gas binds, before it reacts. Only places near the reacting sites were searched.", "eV": {"r²SCAN+rVV10": -0.27, "CCSD(T) on a cluster": -0.34, "HSE06-D3(BJ)": -0.4, "rev-vdW-DF2": -0.24, "RPBE": 0.26, "ωB97M-V": -0.35}, "agreement": "The slab's 4 methods with dispersion agree on the sign, and span 0.16 eV, or 59% of r²SCAN+rVV10's value. RPBE, without dispersion, has the opposite sign to r²SCAN+rVV10.", "zero_point_term_to_add_eV": {"r²SCAN+rVV10": 0.02}}, {"quantity": "reaction energy", "definition": "The energy of the products apart less that of the reactants apart. It's negative where the step releases energy. The surface after was relaxed from this path's end, and may not be in its lowest form.", "eV": {"r²SCAN+rVV10": 0.51, "CCSD(T) on a cluster": 0.46, "HSE06-D3(BJ)": 0.31, "rev-vdW-DF2": 0.43, "RPBE": 0.56, "ωB97M-V": 0.51}, "agreement": "The slab's 4 methods with dispersion agree on the sign, and span 0.20 eV, or 39% of r²SCAN+rVV10's value. RPBE, without dispersion, has the same sign as r²SCAN+rVV10.", "zero_point_term_to_add_eV": {"r²SCAN+rVV10": -0.03}}, {"quantity": "reaction energy before anything leaves", "definition": "The energy of the path's end less that of the reactants apart.", "eV": {"r²SCAN+rVV10": 0.24, "CCSD(T) on a cluster": 0.19, "HSE06-D3(BJ)": 0.01, "rev-vdW-DF2": 0.2, "RPBE": 0.79, "ωB97M-V": 0.21}, "agreement": "The slab's 4 methods with dispersion agree on the sign, and span 0.23 eV, or 96% of r²SCAN+rVV10's value. RPBE, without dispersion, has the same sign as r²SCAN+rVV10.", "zero_point_term_to_add_eV": {"r²SCAN+rVV10": 0.01}}, {"quantity": "desorption energy of what leaves", "definition": "The energy of the products apart less that of the path's end. It includes the surface's relaxation afterwards, and no barrier to it was searched for.", "eV": {"r²SCAN+rVV10": 0.28, "CCSD(T) on a cluster": 0.27, "HSE06-D3(BJ)": 0.3, "rev-vdW-DF2": 0.23, "RPBE": -0.23, "ωB97M-V": 0.3}, "agreement": "The slab's 4 methods with dispersion agree on the sign, and span 0.07 eV, or 25% of r²SCAN+rVV10's value. RPBE, without dispersion, has the opposite sign to r²SCAN+rVV10.", "zero_point_term_to_add_eV": {"r²SCAN+rVV10": -0.05}}], "rate_constants": {"about": "log₁₀ of rates in s⁻¹ over one saddle at one site, by harmonic transition-state theory. Each takes its method's energies, and r²SCAN+rVV10's quantum vibrations of the atoms that the zero-point terms cover, with those under 50 cm⁻¹ raised to that. The spread is that of the methods with dispersion. It isn't the whole error, since tunnelling, other paths, anharmonic motion and the other atoms' entropy are left out. None is given where a barrier is too low for the theory, or from a molecule that the method binds by under 3kT. They haven't been checked against measurements, and aren't rates of growth or etching.", "tables": [{"of": "From the gas over saddle 2. It's for a free site and an ideal gas at 1 Torr, and holds while adsorbed molecules mostly desorb again. None is given where they would mostly fill the site.", "rates": [{"celsius": 300, "log10_per_second": {"r²SCAN+rVV10": -9.0, "CCSD(T) on a cluster": -11.2, "HSE06-D3(BJ)": -8.1, "rev-vdW-DF2": -7.9, "RPBE": -14.2, "ωB97M-V": -11.2}, "spread_in_decades": 3.3}, {"celsius": 400, "log10_per_second": {"r²SCAN+rVV10": -7.2, "CCSD(T) on a cluster": -9.1, "HSE06-D3(BJ)": -6.4, "rev-vdW-DF2": -6.3, "RPBE": -11.7, "ωB97M-V": -9.1}, "spread_in_decades": 2.8}, {"celsius": 500, "log10_per_second": {"r²SCAN+rVV10": -5.9, "CCSD(T) on a cluster": -7.5, "HSE06-D3(BJ)": -5.2, "rev-vdW-DF2": -5.1, "RPBE": -9.8, "ωB97M-V": -7.5}, "spread_in_decades": 2.4}]}, {"of": "From the path's start over saddle 2. The molecule can desorb instead, so this doesn't rank gases by how readily they react.", "rates": [{"celsius": 300, "log10_per_second": {"r²SCAN+rVV10": 0.0, "CCSD(T) on a cluster": -2.8, "HSE06-D3(BJ)": -0.2, "rev-vdW-DF2": 1.3, "RPBE": null, "ωB97M-V": -2.8}, "spread_in_decades": 4.1}, {"celsius": 400, "log10_per_second": {"r²SCAN+rVV10": 2.0, "CCSD(T) on a cluster": -0.4, "HSE06-D3(BJ)": 1.8, "rev-vdW-DF2": 3.1, "RPBE": null, "ωB97M-V": -0.4}, "spread_in_decades": 3.5}, {"celsius": 500, "log10_per_second": {"r²SCAN+rVV10": 3.5, "CCSD(T) on a cluster": 1.4, "HSE06-D3(BJ)": 3.3, "rev-vdW-DF2": 4.4, "RPBE": null, "ωB97M-V": 1.4}, "spread_in_decades": 3.0}]}, {"of": "Backwards from intermediate 1 over saddle 1. The molecule can desorb instead, so this doesn't rank gases by how readily they react.", "rates": [{"celsius": 300, "log10_per_second": {"r²SCAN+rVV10": -0.1, "CCSD(T) on a cluster": -2.7, "HSE06-D3(BJ)": -0.1, "rev-vdW-DF2": 0.5, "RPBE": -0.5, "ωB97M-V": -2.4}, "spread_in_decades": 3.2}, {"celsius": 400, "log10_per_second": {"r²SCAN+rVV10": 1.7, "CCSD(T) on a cluster": -0.5, "HSE06-D3(BJ)": 1.7, "rev-vdW-DF2": 2.2, "RPBE": 1.3, "ωB97M-V": -0.3}, "spread_in_decades": 2.7}, {"celsius": 500, "log10_per_second": {"r²SCAN+rVV10": 3.0, "CCSD(T) on a cluster": 1.1, "HSE06-D3(BJ)": 3.0, "rev-vdW-DF2": 3.5, "RPBE": 2.7, "ωB97M-V": 1.3}, "spread_in_decades": 2.4}]}]}, "notes": ["Where two minima follow each other on the path, the saddle between them wasn't located. They can differ in conformation or in bonding."], "states": {"about": "All of these are r²SCAN+rVV10's, unless a key names another method. An atom's number is its place in the cell, and a bonded neighbour is any atom within about 1.3 times the sum of the covalent radii, which at a saddle can be a mere contact. Energies count from the surface before the step, with any arriving gas far away. An imaginary wavenumber is from DFT's curvature along a direction that the optimiser's model gave, so its size is a lower limit. Stiff vibrations are the harmonic ones above 1300 cm⁻¹, of the atoms around the reacting bonds alone. Bader's charges are left out where their basins were doubtful, and on a slab with covalent bonds between like atoms, where their signs can mislead. Löwdin's are on another scale, and are too positive by the electrons that their orbitals miss, as their mean shows. A slab's gap and edges are those of the whole thin slab at its k-points, surface states and underside included, so they aren't the material's own. Those points omit Γ, so they can overstate even the slab's gap, and serve only to compare states. Where a molecule has no bound empty level, its LUMO is a state of its box. The dipole is the whole cell's, and is positive where its positive end is on top.", "in_order": [{"state": "the surface before the step", "is": "a minimum", "lengths_Å": {"Sn11–H159": 1.72}, "stiff_vibrations_per_cm": [1851, 2051], "bonded_neighbours_Å": {"Sn11": "H159 1.72, Ge23 2.61, Ge27 2.61, Ge12 2.67", "H159": "Sn11 1.72"}, "loewdin_charges_e": {"Sn11": 0.34, "H159": -0.07, "mean of all atoms": 0.03}, "gap_eV": {"r²SCAN+rVV10": 1.78, "HSE06-D3(BJ)": 2.17}, "band_edges_from_the_vacuum_eV": {"r²SCAN+rVV10": {"highest_filled": -5.12, "lowest_empty": -3.34}, "HSE06-D3(BJ)": {"highest_filled": -5.29, "lowest_empty": -3.12}}, "dipole_e_Å": 0.19}, {"state": "the arriving gas", "is": "a molecule of SiH₂Cl₂", "lengths_Å": {"H164–Cl162": 2.87, "Si161–Cl162": 2.04, "Si161–H164": 1.47}, "stiff_vibrations_per_cm": [2268, 2280], "bonded_neighbours_Å": {"Si161": "H164 1.47, H165 1.47, Cl162 2.04, Cl163 2.04", "Cl162": "Si161 2.04", "H164": "Si161 1.47"}, "loewdin_charges_e": {"Si161": 0.97, "Cl162": -0.24, "H164": -0.08, "mean of all atoms": 0.07}, "homo_lumo_gap_eV": {"r²SCAN+rVV10": 7.38, "HSE06-D3(BJ)": 8.03}}, {"state": "the path's start", "is": "a minimum", "energy_eV": -0.27, "lengths_Å": {"Si161–Sn11": 4.23, "Si161–H159": 2.78, "H164–Cl162": 2.89, "Si161–Cl162": 2.05, "Si161–H164": 1.47, "Sn11–H159": 1.72}, "stiff_vibrations_per_cm": [1842, 2052, 2262, 2279], "bonded_neighbours_Å": {"Sn11": "H159 1.72, Ge27 2.61, Ge23 2.61, Ge12 2.66", "H159": "Sn11 1.72", "Si161": "H165 1.47, H164 1.47, Cl163 2.04, Cl162 2.05", "Cl162": "Si161 2.05", "H164": "Si161 1.47"}, "loewdin_charges_e": {"Sn11": 0.35, "H159": -0.1, "Si161": 0.93, "Cl162": -0.24, "H164": -0.09, "mean of all atoms": 0.03}, "gap_eV": {"r²SCAN+rVV10": 1.78, "HSE06-D3(BJ)": 2.17}, "dipole_e_Å": 0.16}, {"state": "saddle 1", "is": "a saddle", "energy_eV": 1.12, "lengths_Å": {"Si161–Sn11": 2.92, "Si161–H159": 1.59, "H164–Cl162": 3.28, "Si161–Cl162": 2.1, "Si161–H164": 1.61, "Sn11–H159": 2.24}, "angles_deg": {"Cl162–Si161–Sn11": 101, "H164–Si161–Sn11": 40, "H159–Sn11–Si161": 33, "Cl162–Si161–H159": 88, "H164–Si161–H159": 86, "Sn11–H159–Si161": 98, "Si161–Cl162–H164": 24, "Si161–H164–Cl162": 32}, "imaginary_wavenumber_per_cm": 140, "stiff_vibrations_per_cm": [1319, 1448, 1730, 2065, 2221], "bonded_neighbours_Å": {"Sn11": "H164 1.98, Ge23 2.61, Ge27 2.63, Ge12 2.67, Si161 2.92", "H159": "Si161 1.59", "Si161": "H165 1.48, H159 1.59, H164 1.61, Cl162 2.10, Cl163 2.17, Sn11 2.92", "Cl162": "Si161 2.10", "H164": "Si161 1.61, Sn11 1.98"}, "loewdin_charges_e": {"Sn11": 0.51, "H159": -0.19, "Si161": 0.87, "Cl162": -0.27, "H164": -0.12, "mean of all atoms": 0.03}, "gap_eV": {"r²SCAN+rVV10": 1.77, "HSE06-D3(BJ)": 2.16}, "dipole_e_Å": -0.27}, {"state": "intermediate 1", "is": "a minimum", "energy_eV": -0.27, "lengths_Å": {"Si161–Sn11": 4.17, "Si161–H159": 1.47, "H164–Cl162": 4.77, "Si161–Cl162": 2.04, "Si161–H164": 2.74, "Sn11–H159": 3.65}, "stiff_vibrations_per_cm": [1843, 2052, 2257, 2278], "bonded_neighbours_Å": {"Sn11": "H164 1.72, Ge23 2.61, Ge27 2.61, Ge12 2.66", "H159": "Si161 1.47", "Si161": "H165 1.47, H159 1.47, Cl162 2.04, Cl163 2.05", "Cl162": "Si161 2.04", "H164": "Sn11 1.72"}, "loewdin_charges_e": {"Sn11": 0.35, "H159": -0.1, "Si161": 0.93, "Cl162": -0.23, "H164": -0.1, "mean of all atoms": 0.03}, "gap_eV": {"r²SCAN+rVV10": 1.78, "HSE06-D3(BJ)": 2.17}, "dipole_e_Å": 0.14, "other_bonds_since_the_reactants": "Sn11–H164 formed"}, {"state": "intermediate 2", "is": "a minimum", "energy_eV": -0.25, "lengths_Å": {"Si161–Sn11": 4.25, "Si161–H159": 1.47, "H164–Cl162": 3.04, "Si161–Cl162": 2.05, "Si161–H164": 2.9, "Sn11–H159": 5.66}, "other_bonds_since_the_reactants": "Sn11–H164 formed"}, {"state": "saddle 2", "is": "a saddle", "energy_eV": 1.27, "lengths_Å": {"Si161–Sn11": 2.95, "Si161–H159": 1.47, "H164–Cl162": 1.84, "Si161–Cl162": 2.83, "Si161–H164": 1.63, "Sn11–H159": 3.93}, "angles_deg": {"Cl162–Si161–Sn11": 79, "H164–Si161–Sn11": 41, "H159–Sn11–Si161": 19, "Cl162–Si161–H159": 83, "H164–Si161–H159": 101, "Sn11–H159–Si161": 40, "Si161–Cl162–H164": 33, "Si161–H164–Cl162": 109}, "imaginary_wavenumber_per_cm": 561, "stiff_vibrations_per_cm": [1589, 2072, 2275, 2307], "bonded_neighbours_Å": {"Sn11": "H164 2.04, Ge23 2.60, Ge27 2.61, Ge12 2.67, Si161 2.95", "H159": "Si161 1.47", "Si161": "H159 1.47, H165 1.47, H164 1.63, Cl163 2.10, Sn11 2.95", "Cl162": "none", "H164": "Si161 1.63, Sn11 2.04"}, "loewdin_charges_e": {"Sn11": 0.39, "H159": -0.04, "Si161": 0.76, "Cl162": -0.49, "H164": 0.04, "mean of all atoms": 0.03}, "gap_eV": {"r²SCAN+rVV10": 1.77, "HSE06-D3(BJ)": 2.15}, "dipole_e_Å": 0.0}, {"state": "the path's end", "is": "a minimum", "energy_eV": 0.24, "lengths_Å": {"Si161–Sn11": 2.58, "Si161–H159": 1.48, "H164–Cl162": 1.3, "Si161–Cl162": 3.36, "Si161–H164": 3.66, "Sn11–H159": 3.45}, "stiff_vibrations_per_cm": [2056, 2218, 2237, 2689], "bonded_neighbours_Å": {"Sn11": "Si161 2.58, Ge23 2.62, Ge27 2.62, Ge12 2.67", "H159": "Si161 1.48", "Si161": "H159 1.48, H165 1.48, Cl163 2.08, Sn11 2.58", "Cl162": "H164 1.30", "H164": "Cl162 1.30"}, "loewdin_charges_e": {"Sn11": 0.21, "H159": -0.06, "Si161": 0.59, "Cl162": -0.16, "H164": 0.25, "mean of all atoms": 0.03}, "gap_eV": {"r²SCAN+rVV10": 1.78, "HSE06-D3(BJ)": 2.17}, "dipole_e_Å": 0.08}, {"state": "the surface after the step", "is": "a minimum", "lengths_Å": {"Si161–Sn11": 2.57, "Si161–H159": 1.48, "Sn11–H159": 3.43}, "stiff_vibrations_per_cm": [2052, 2204, 2220], "bonded_neighbours_Å": {"Sn11": "Si161 2.57, Ge23 2.61, Ge27 2.62, Ge12 2.67", "H159": "Si161 1.48", "Si161": "H159 1.48, H165 1.48, Cl163 2.07, Sn11 2.57"}, "loewdin_charges_e": {"Sn11": 0.2, "H159": -0.07, "Si161": 0.6, "mean of all atoms": 0.03}, "gap_eV": {"r²SCAN+rVV10": 1.78, "HSE06-D3(BJ)": 2.17}, "band_edges_from_the_vacuum_eV": {"r²SCAN+rVV10": {"highest_filled": -5.18, "lowest_empty": -3.4}, "HSE06-D3(BJ)": {"highest_filled": -5.36, "lowest_empty": -3.19}}, "dipole_e_Å": 0.1}, {"state": "the leaving gas", "is": "a molecule of HCl", "lengths_Å": {"H164–Cl162": 1.28}, "stiff_vibrations_per_cm": [2973], "bonded_neighbours_Å": {"Cl162": "H164 1.28", "H164": "Cl162 1.28"}, "loewdin_charges_e": {"Cl162": -0.19, "H164": 0.28, "mean of all atoms": 0.05}, "homo_lumo_gap_eV": {"r²SCAN+rVV10": 7.78, "HSE06-D3(BJ)": 8.29}}]}, "structures": {"about": "Positions in Å of the reacting groups and the atoms that hold them, with the vacuum along +z. The slab is periodic in its plane, so two bonded atoms may be printed a cell apart. The minima and saddles are r²SCAN+rVV10's.", "the path's start": "Sn11 8.77 8.01 15.53; Ge12 11.43 8.00 15.37; Ge23 8.09 5.93 14.10; Ge27 8.09 10.07 14.08; H159 8.27 8.07 17.18; Si161 5.94 7.75 18.66; Cl162 5.94 6.02 17.57; Cl163 4.29 7.78 19.87; H164 5.87 8.91 17.75; H165 7.13 7.76 19.52", "saddle 1": "Sn11 8.82 7.97 15.42; Ge12 11.49 8.00 15.39; Ge23 8.06 5.87 14.07; Ge27 8.08 10.09 14.05; H159 8.61 6.64 17.21; Si161 7.54 7.50 18.00; Cl162 6.11 6.06 17.46; Cl163 6.08 8.95 18.67; H164 7.98 8.72 17.05; H165 8.30 7.41 19.27", "saddle 2": "Sn11 8.81 7.99 15.37; Ge12 11.48 7.99 15.38; Ge23 8.08 5.88 14.05; Ge27 8.06 10.13 14.07; H159 8.09 7.16 19.13; Si161 7.81 8.20 18.14; Cl162 6.07 6.24 17.07; Cl163 9.35 9.60 18.38; H164 7.55 7.30 16.81; H165 6.56 8.97 18.26", "the path's end": "Sn11 8.74 8.00 15.57; Ge12 11.41 8.01 15.38; Ge23 8.09 5.95 14.09; Ge27 8.10 10.06 14.08; H159 8.50 7.15 18.90; Si161 8.22 8.34 18.07; Cl162 5.99 5.92 17.39; Cl163 9.57 9.81 18.66; H164 6.91 5.06 17.13; H165 6.86 8.86 18.34"}, "run_times": ["relaxations with the learned potential PET-MAD and D3(BJ) (160 atoms): 27 s on 8 vCPUs (AMD EPYC).", "search for the step's paths with the learned potential PET-MAD and D3(BJ) (165 atoms): 5,057 s on 16 vCPUs (AMD EPYC).", "r²SCAN+rVV10 relaxation in our DFT code, with the learned potential PET-MAD choosing the steps, 5 runs (160 to 165 atoms): 150 to 472 s each on 16 vCPUs (AMD EPYC, Intel Xeon, Intel Xeon 6975P-C).", "r²SCAN+rVV10 single point in our DFT code, with a search for lower electronic states, 11 runs (160 to 165 atoms): 228 to 981 s each on 16 vCPUs (AMD EPYC, Intel Xeon).", "r²SCAN+rVV10 relaxation of a molecule in our DFT code, with the learned potential PET-MAD choosing the steps, 2 runs (2 to 5 atoms): 17 to 23 s each on 8 vCPUs (AMD EPYC, Intel Xeon).", "r²SCAN+rVV10 single point of a molecule in our DFT code, with a search for lower electronic states, 2 runs (2 to 5 atoms): 21 to 27 s each on 8 vCPUs (AMD EPYC, Intel Xeon).", "r²SCAN+rVV10 search for saddles and their ends in our DFT code, with the learned potential PET-MAD choosing the steps (165 atoms): 4,155 s on 16 vCPUs (AMD EPYC).", "rev-vdW-DF2 single point of a molecule in our DFT code, with a search for lower electronic states, 2 runs (2 to 5 atoms): 11 to 33 s each on 8 vCPUs (AMD EPYC, Intel Xeon).", "RPBE single point of a molecule in our DFT code, with a search for lower electronic states, 2 runs (2 to 5 atoms): 6 to 7 s each on 8 vCPUs (AMD EPYC).", "HSE06-D3(BJ) single point of a molecule in our DFT code, with a search for lower electronic states, 2 runs (2 to 5 atoms): 11 to 16 s each on 8 vCPUs (AMD EPYC).", "ωB97M-V single point of a molecule in our DFT code, with a search for lower electronic states, 2 runs (2 to 5 atoms): 28 to 42 s each on 8 vCPUs (AMD EPYC).", "rev-vdW-DF2 single point in our DFT code, with a search for lower electronic states, 2 runs (160 to 165 atoms): 203 to 245 s each on 16 vCPUs (AMD EPYC, Intel Xeon).", "RPBE single point in our DFT code, with a search for lower electronic states, 2 runs (160 to 165 atoms): 249 to 411 s each on 16 vCPUs (AMD EPYC, Intel Xeon).", "a run of our DFT code that needed more memory, 2 runs (160 atoms): 667 to 1,033 s each on 16 vCPUs (AMD EPYC, Intel Xeon).", "HSE06-D3(BJ) single point in our DFT code, with a search for lower electronic states (160 atoms): 2,155 s on 32 vCPUs (Intel Xeon).", "ωB97M-V single point in our DFT code, with a search for lower electronic states (160 atoms): 3,157 s on 32 vCPUs (AMD EPYC).", "rev-vdW-DF2 single points on 5 structures in our DFT code, with a search for lower electronic states (165 atoms): 3,912 s on 16 vCPUs (Intel Xeon).", "RPBE single points on 5 structures in our DFT code, with a search for lower electronic states (165 atoms): 4,508 s on 16 vCPUs (Intel Xeon).", "HSE06-D3(BJ) single points on 5 structures in our DFT code, with a search for lower electronic states (165 atoms): 211 s on one H100.", "ωB97M-V single points on 5 structures in our DFT code, with a search for lower electronic states (165 atoms): 660 s on one H100.", "r²SCAN+rVV10 force constants by finite differences in our DFT code, 7 runs (160 to 165 atoms): 1,401 to 2,936 s each on 16 vCPUs (AMD EPYC, Intel Xeon).", "r²SCAN+rVV10 force constants by finite differences in our DFT code, 2 runs (2 to 5 atoms): 58 to 64 s each on 8 vCPUs (AMD EPYC, Intel Xeon).", "HSE06-D3(BJ) single point in our DFT code, with a search for lower electronic states (165 atoms): 52 s on one H100.", "ωB97M-V single point in our DFT code, with a search for lower electronic states (165 atoms): 145 s on one H100.", "single points of a molecule or a capped cluster in HSE06-D3(BJ), ωB97M-V, r²SCAN+rVV10, in a triple-zeta basis, in our DFT code, 9 runs (2 to 19 atoms): 3 to 43 s each on 8 vCPUs (AMD EPYC, AMD EPYC 9755).", "CCSD(T) of a molecule or a capped cluster in a triple-zeta basis, with MP2 in a quadruple-zeta one, in our DFT code, 2 runs (14 to 17 atoms): 44 to 117 s each on 16 vCPUs (Intel Xeon, Intel Xeon 6975P-C).", "CCSD(T) of a molecule or a capped cluster in a triple-zeta basis, with MP2 in a quadruple-zeta one, in our DFT code, 2 runs (2 to 5 atoms): 5 to 6 s each on 8 vCPUs (AMD EPYC).", "CCSD(T) of a molecule or a capped cluster in a triple-zeta basis, with MP2 in a quadruple-zeta one, in our DFT code, 5 runs (19 atoms): 66 to 163 s each on 32 vCPUs (AMD EPYC, AMD EPYC 9755, Intel Xeon)."]}